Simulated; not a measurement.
{"formula": "NaHg2", "space_group": "P6/mmm", "property": "orbital make-up of the electronic states", "method": {"name": "r²SCAN, with Löwdin's projections of the states", "program": "our DFT code", "known_error": "In our tests on 61 crystals, our DFT code and VASP agreed within 0.05 eV on a centre and 1 point on a share nine times in ten, but another choice of orbitals often changes a share by 10 to 60% of itself, and typically moves a centre by 0.1 eV, or by 0.3 for an early metal's d and 0.7 for a metal's p."}, "notes": ["Our DFT code projects the states on free atoms' orbitals, made orthogonal by Löwdin's method, and our own script averages over energy, so counts and shares are approximate.", "A shell's centre is the mean energy of the middle 80% of its filled states, over all its element's atoms, and its marks are the means around their 10% and 90% points. Its count includes its share of the bonds, so a formally empty shell has one too.", "Energies are from the Fermi level, and states are counted down to −17 eV. A shell may have gaps between its marks, so its centre is a mean and needn't be a level. Weight in a distant band can pull a mark far out, and the centre too.", "Densities of states are of both spins, and are converged to about 5%, except beside narrow peaks and in dips. Those at the Fermi level are averaged over about 0.1 eV, so beside a steep edge they take in its tail.", "These states are calculated without spin–orbit coupling, which would split Hg 5d."], "caution": "Some of these results are doubtful; see the notes after them.", "values": {"filled_shells": {"Hg 5d": {"electrons_per_atom": 10.0, "centre_eV": -7.47, "lower_mark_eV": -8.2, "upper_mark_eV": -6.7}}, "states_at_the_fermi_level_per_eV_per_atom": 0.32, "mean_states_per_eV_per_atom_in_ranges_from_the_fermi_level": {"−1.5 to 0 eV": 0.28, "−0.3 to 0 eV": 0.33, "0 to 0.3 eV": 0.33, "0 to 1.5 eV": 0.3}, "shares_at_the_fermi_level_percent": {"Hg 5d": 1, "the rest": 99}, "states_at_the_fermi_level_per_eV_per_atom_of_its_element": {"Hg 5d": 0.006}}, "structure": {"cell": {"a": 5.088, "c": 3.249}, "sites": [["Na", "1a", 0, 0, 0], ["Hg", "2d", "1/3", "2/3", 0.5]], "relaxed_in": "r²SCAN", "starting_structure": "a measured one from the Crystallography Open Database"}, "ground_state": {"method": "r²SCAN", "program": "our DFT code", "energy_above_hull_meV_per_atom": 0, "magnetic_order": "none"}, "notes_on_the_results": {"notes": ["Within 1.5 eV of the Fermi level the density of states, per eV and atom and averaged over about 0.1 eV, is highest (0.37) at the upper end of that range. Within 1.5 eV of the Fermi level it is lowest (0.22) at the lower end of that range.", "The rest of the states lies in shells that aren't named, such as most elements' outer s, or in no orbital, as between the atoms. At the Fermi level it is so large that the named shells are a poor description. Most metals' empty p shells aren't projected on, so their neighbours' counts and shares take in part of that weight."]}, "run_times": {"this_property": ["Our DFT code, r²SCAN single point with density of states (3 atoms, 704 k-points, 4,500-point k-mesh for the density of states): 8 s on 4 vCPUs (AMD EPYC)."]}}